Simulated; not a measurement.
{"formula": "Y4Se7S", "space_group": "P1", "property": "dielectric response", "method": {"name": "r²SCAN perturbation theory, at 0 K", "program": "dft", "known_error": "In our tests against measurements, in r²SCAN, electronic permittivities of main-group and closed-shell compounds were typically 4% too high (65 crystals), and static ones over 40 were from 6 to 130% too high, the largest worst (8, mostly measured at room temperature)."}, "notes": ["The indices and the reflectance, at normal incidence, hold well below the gap and above the vibrations, and the polarisability is by Clausius and Mossotti's relation. A single permittivity is a mean over directions, and the single index and the reflectance follow from the mean electronic permittivity. The principal indices are listed lowest first, and the birefringence is their spread.", "Tensors have x along a and y in the plane of a and b, and a Born tensor is that of the atom at its site's listed position, with a row for each direction of the field. An element's sites are numbered in the structure's order.", "The listed frequencies are harmonic, at Γ and transverse, with each degenerate set given once. Stability away from Γ wasn't calculated.", "The static permittivity is for a cell that keeps its shape, so it leaves out any part from a piezoelectric strain."], "caution": "Some of these results are doubtful; see the notes after them.", "values": {"static_permittivity": 44.9, "electronic_permittivity": 14.0, "ionic_permittivity": 30.8, "refractive_index": 3.75, "principal_refractive_indices": [2.88, 3.805, 4.399], "birefringence": 1.519, "reflectance_below_the_gap": 0.335, "electronic_polarisability_Å3_per_formula_unit": 53.3, "static_permittivity_tensor": [[34.6, 1.6, -0.1], [1.6, 82.4, -1.1], [-0.1, -1.1, 17.6]], "electronic_permittivity_tensor": [[14.5, 0, 0.01], [0, 19.3, 0.01], [0.01, 0.01, 8.3]], "born_charges_e": [{"site": "Y1", "mean": 4.1, "tensor": [[4.06, 0.46, -0.2], [-0.07, 4.09, 0], [0.2, 0.05, 4.15]]}, {"site": "Y2", "mean": 4.01, "tensor": [[3.83, -0.48, 0.25], [0.07, 4.0, 0.09], [-0.21, 0.05, 4.2]]}, {"site": "Y3", "mean": 4.04, "tensor": [[3.86, -0.37, 0.29], [0.08, 3.96, -0.02], [-0.25, 0, 4.31]]}, {"site": "Y4", "mean": 4.06, "tensor": [[3.84, 0.36, -0.27], [-0.09, 4.05, 0.13], [0.25, 0.09, 4.29]]}, {"site": "Se1", "mean": -2.58, "tensor": [[-2.65, 0.03, 0.07], [-0.2, -2.88, -0.01], [-0.03, -0.02, -2.22]]}, {"site": "Se2", "mean": -1.69, "tensor": [[-1.38, -2.28, -0.03], [-3.32, -1.69, -0.03], [-0.19, -0.02, -1.99]]}, {"site": "Se3", "mean": -1.14, "tensor": [[-0.93, -3.03, -0.11], [-4.44, -0.46, -0.04], [-0.19, -0.01, -2.03]]}, {"site": "Se4", "mean": -2.57, "tensor": [[-2.71, 0.04, 0.09], [-0.12, -2.84, 0], [-0.04, 0.03, -2.15]]}, {"site": "Se5", "mean": -2.58, "tensor": [[-2.72, -0.03, -0.08], [0.14, -2.88, -0.01], [0.04, -0.02, -2.14]]}, {"site": "Se6", "mean": -1.38, "tensor": [[-1.25, 2.78, 0.02], [4.04, -0.9, -0.06], [0.19, -0.06, -1.99]]}, {"site": "Se7", "mean": -1.5, "tensor": [[-1.08, 2.53, 0.07], [3.71, -1.44, -0.01], [0.21, -0.08, -1.98]]}, {"site": "S", "mean": -2.78, "tensor": [[-2.87, 0, -0.11], [0.21, -3.02, -0.02], [0.02, -0.01, -2.45]]}], "infrared_active_frequencies_cm-1": [48, 71, 78, 83, 86, 91, 94, 94, 104, 110, 115, 120, 127, 141, 144, 150, 153, 156, 159, 159, 164, 169, 172, 176, 180, 183, 186, 188, 192, 217, 226, 238, 242], "permittivity_that_each_adds": [15.3, 0.34, 0.11, 1.0, 1.13, 0.15, 0.08, 0.13, 3.0, 1.29, 1.19, 0.13, 0.35, 0.33, 0.39, 0.46, 0.87, 0.1, 1.46, 0.68, 0.74, 0.08, 0.16, 0.39, 0.05, 0.16, 0.06, 0.17, 0.01, 0.05, 0.02, 0.23, 0.19], "other_optical_frequencies_cm-1": [], "highest_polar_longitudinal_frequency_cm-1": 262}, "structure": {"cell": {"a": 4.058, "b": 8.234, "c": 8.212, "alpha": 90.2, "beta": 90.03, "gamma": 89.95}, "sites": [["Y", "1a", 0, 0, 0], ["Y", "1a", 0.048, 0.4998, 0.0102], ["Y", "1a", 0.4837, 0.7602, 0.56], ["Y", "1a", 0.5585, 0.2475, 0.5589], ["Se", "1a", 0.0297, 0.5008, 0.6534], ["Se", "1a", 0.0865, 0.2452, 0.2865], ["Se", "1a", 0.4632, 0.0058, 0.2798], ["Se", "1a", 0.5132, 0.753, 0.9127], ["Se", "1a", 0.5291, 0.2503, 0.9126], ["Se", "1a", 0.578, 0.5081, 0.282], ["Se", "1a", 0.9532, 0.7476, 0.2858], ["S", "1a", 0.0103, 0.0001, 0.6514]], "relaxed_in": "r²SCAN", "starting_structure": "a guess, made by putting other elements into another crystal's structure, and relaxing or resizing it with learned potentials"}, "ground_state": {"method": "r²SCAN", "program": "dft", "energy_above_hull_meV_per_atom": 34, "magnetic_order": "none"}, "notes_on_the_results": {"notes": ["The k-mesh may be coarse for the vibrations. It wasn't refined further, since a small error in their forces would change the static permittivity by under 4%.", "The least direct gap is only 1.24 eV in r²SCAN, whose gaps are usually too narrow, so the electronic permittivity and the figures that grow with it may be too large. In our tests r²SCAN's ε∞ was 7% above measurement in GaAs, but 29% in Cu₂O, whose band edge has d states.", "Of the 30.8 that the ions add to the mean permittivity, 15.3 comes from the vibration at 48 cm⁻¹ (kinetic energy 75% Se and 24% Y) and 3.00 from that at 104 cm⁻¹ (79% Se and 21% Y). The polar vibrations' mean frequency, weighted by what each adds and taken over inverse squares, is 62 cm⁻¹.", "The lowest optical vibration's kinetic energy is 75% Se and 24% Y, and the highest one's 79% S and 15% Se.", "With so narrow a gap the electronic permittivity can be far off.", "The remaining notes are on the crystal's structure and ground state.", "In r²SCAN, a gap as narrow as this crystal's is often half the real one, or less."]}, "run_times": {"this_property": ["r²SCAN DFPT Γ-point phonons, permittivity and Born charges with their ground state (12 atoms, 80 k-points, 336-point k-mesh for the density and further k-points of its own for the field's response): 19 min on 16 vCPUs (Intel Xeon)."]}}